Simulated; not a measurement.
{"formula": "Mn2VO5", "space_group": "C2/c", "property": "orbital make-up of the electronic states", "method": {"name": "r²SCAN+U (U = 1.7 eV on Mn and 1 eV on V), with Löwdin's projections of the states", "program": "our DFT code", "known_error": "In our tests on eleven compounds of Cr to Ni, VASP's U, which acts on other orbitals than our DFT code's, gave the d states 1 to 9 points more of the valence edge, in one made the lowest empty state another band's, and moved the d states' centre up by up to 0.4 eV and the anion's p down by up to 0.6 in the five where those were compared, while another choice of orbitals often changes a share by 10 to 60% of itself."}, "notes": ["Our DFT code projects the states on free atoms' orbitals, made orthogonal by Löwdin's method, and our own script averages over energy, so counts and shares are approximate.", "A shell's centre is the mean energy of the middle 80% of its filled states, over all its element's atoms, and its marks are the means around their 10% and 90% points. Its count includes its share of the bonds, so a formally empty shell has one too.", "What a shell has below the lowest energy that is counted, as in the 2s bands of N, O and F, is left out, so its count can be short.", "Energies are from the valence-band top, and states are counted down to −12 eV. A shell may have gaps between its marks, so its centre is a mean and needn't be a level. Weight in a distant band can pull a mark far out, and the centre too.", "The U lowers the filled states of the shell that it acts on and raises the empty ones, so these figures depend on its size.", "The shares of the highest filled and the lowest empty state are means over any states that are degenerate with them. Those within 0.3 eV can differ, since a flatter band nearby can outweigh that state.", "The rest of the states lies in shells that aren't named, such as most elements' outer s, or in no orbital, as between the atoms. Most metals' empty p shells aren't projected on, so their neighbours' counts and shares take in part of that weight.", "The remaining notes are on the crystal's structure and ground state.", "In our tests on oxides, the gap in r²SCAN with a U missed measured ones by 0.5 eV on average, and was about as often too wide as too narrow.", "r²SCAN+U can choose the wrong magnetic order, or give one to a crystal that really has none."], "caution": "The crystal's structure or ground state is in some doubt; see the notes after the results.", "structure": {"cell": {"a": 7.706, "b": 8.265, "c": 7.169, "beta": 120.38}, "sites": [["Mn", "4a", 0, 0, 0], ["Mn", "4c", 0.25, 0.25, 0], ["V", "4e", 0, 0.3857, 0.25], ["O", "4e", 0, 0.9052, 0.25], ["O", "8f", 0.0181, 0.2627, 0.072], ["O", "8f", 0.2086, 0.4884, 0.8657]], "relaxed_in": "r²SCAN+U (U = 1.7 eV on Mn and 1 eV on V)", "starting_structure": "a calculated one from the Alexandria database"}, "values": {"filled_shells": {"Mn 3d": {"electrons_per_atom": 5.0, "centre_eV": -3.28, "lower_mark_eV": -5.8, "upper_mark_eV": -0.8}, "V 3d": {"electrons_per_atom": 2.9, "centre_eV": -4.64, "lower_mark_eV": -6.1, "upper_mark_eV": -1.9}, "O 2p": {"electrons_per_atom": 5.0, "centre_eV": -3.79, "lower_mark_eV": -5.9, "upper_mark_eV": -1.6}}, "shares_within_0.3_eV_of_the_valence_band_top_percent": {"Mn 3d": 48, "O 2p": 43, "V 3d": 5, "the rest": 4}, "shares_within_0.3_eV_of_the_conduction_band_bottom_percent": {"Mn 3d": 52, "O 2p": 26, "V 3d": 15, "the rest": 7}, "shares_of_the_highest_filled_state_percent": {"Mn 3d": 50, "O 2p": 42, "V 3d": 5, "the rest": 4}, "shares_of_the_lowest_empty_state_percent": {"Mn 3d": 54, "O 2p": 20, "V 3d": 19, "the rest": 7}}, "ground_state": {"method": "r²SCAN+U", "program": "our DFT code", "energy_above_hull_meV_per_atom": 35, "magnetic_order": "antiferromagnetic"}, "notes_on_the_results": {"notes": ["The remaining notes are on the crystal's structure and ground state.", "The electrons with a U may settle in several states, and this is the lowest that a search found in this cell."]}, "run_times": {"this_property": ["Our DFT code, r²SCAN+U single point with density of states (16 atoms, 180 k-points, 1,089-point k-mesh for the density of states, spin-polarised): 1.9 min on 16 vCPUs (AMD EPYC)."]}}